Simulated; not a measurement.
{"formula": "Ti2RuRh9", "space_group": "P4/mmm", "property": "Mössbauer parameters", "of": {"nucleus": "99Ru"}, "method": {"name": "r²SCAN", "program": "dft", "known_error": "In our tests its isomer shifts missed 11 measured ones by 0.06 mm/s on average, of a range of 1.9."}, "notes": ["The parameters are for atoms at rest. Velocities are for the γ ray of 89.4 keV. The coupling is eQVzz, for the excited level's tabulated quadrupole moment Q of +231 mb (Stone, IAEA, INDC(NDS)-0833, 2021).", "The isomer shift is against Ru metal, from the density at the nucleus by a straight line that is fitted to the measured shifts of 11 sites. Four of those are complex ions, which we calculated in salts of our own choice. We haven't compared this nucleus's calculated couplings with measured ones."], "structure": {"cell": {"a": 3.805, "c": 11.486}, "sites": [["Ti", "2g", 0, 0, 0.3384], ["Ru", "1a", 0, 0, 0], ["Rh", "1c", 0.5, 0.5, 0], ["Rh", "2e", 0, 0.5, 0.5], ["Rh", "2h", 0.5, 0.5, 0.3314], ["Rh", "4i", 0, 0.5, 0.1632]], "relaxed_in": "r²SCAN", "starting_structure": "a calculated one from the Alexandria database"}, "values": {"sites": {"Ru": {"isomer_shift_mm_per_s": -0.09, "quadrupole_coupling_mm_per_s": -0.02, "Vzz_1e21_V_per_m2": -0.29, "asymmetry": 0, "Vzz_axis": "along c"}}}, "ground_state": {"method": "r²SCAN", "program": "dft", "energy_above_hull_meV_per_atom": 16, "magnetic_order": "none"}, "notes_on_the_results": {"notes": ["By Löwdin's projections, Ru's d orbitals hold 7.19 electrons, and dxy + dx²−y² − (dxz + dyz)/2 − dz² is +0.01, with z along the axis of Vzz. These counts move charge from anions to cations, so they compare only between sites with like neighbours, and to about 0.03 electron. A positive imbalance makes Vzz more positive, but uneven p orbitals, which aren't counted, often outweigh it."]}, "run_times": {"this_property": ["r²SCAN single point with electric field gradients (12 atoms, 1,152 k-points): 32 s on 16 vCPUs (Intel Xeon).", "r²SCAN single point with electric field gradients (12 atoms, 486 k-points): 35 s on 4 vCPUs (Intel Xeon).", "r²SCAN single point (12 atoms, 486 k-points): 61 s on 4 vCPUs (Intel Xeon).", "Together these used 15 vCPU-minutes."]}}